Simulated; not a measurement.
{"formula": "C6H8I4N4Pb", "space_group": "C2/c", "property": "refractive index and optical absorption", "method": {"name": "r²SCAN+rVV10 by independent particles, moved to HSE06's gap, without excitons, local fields, phonons or spin–orbit coupling", "program": "dft", "known_error": "In our tests on 54 crystals with direct gaps over 1.2 eV, it missed the refractive index measured below the gap by 3% on average, while Abbe numbers were about a quarter too high, and absorption near the edge was often only half the measured."}, "notes": ["Local fields would lower the index and the absorption most for light polarised perpendicular to its layers. In our tests on four layered semiconductors, that index less the one within the layers was 0.2 to 0.6 too high, so a large birefringence may be half the real one, and a small one many times too small or of the wrong sign. If p, d or f levels of Pb and I form a band edge, spin–orbit coupling mixes them, which can brighten a weak or forbidden transition, though not one that parity forbids.", "The onsets share the error of HSE06's gap. In our tests on ten halides of Tl or Pb, HSE06 without spin–orbit coupling missed the measured gap by 0.3 eV on average, either way.", "If this is a halide perovskite, its gap with the coupling is far too narrow: in our tests by 0.5 eV with germanium, and in static cubic cells by 1.1 to 2.1 with tin and 1.5 with lead.", "Coordinates of k are in the reciprocal axes of the conventional cell.", "The remaining notes are on the crystal's structure and ground state.", "Without spin–orbit coupling, the gap in r²SCAN+rVV10 of a compound of Pb, Bi or Po can be far wider than the real one, as it is in PbTe and Bi₂Te₃.", "With spin–orbit coupling a gap in r²SCAN+rVV10 is usually too narrow, so it needn't be nearer the real one than the gap without."], "caution": "Some of these results are doubtful; see the notes after them.", "values": {"refractive_index_at_long_wavelengths": 2.15, "electronic_permittivity": 4.64, "refractive_index_at_589_nm": 2.36, "refractive_index_at_589_nm_by_polarisation": {"at 30° from c": 2.14, "at 39° from a": 2.47, "along b": 2.47}, "birefringence_at_long_wavelengths": 0.258, "birefringence_at_589_nm": 0.335, "abbe_number": null, "onset_of_direct_absorption_at_1_per_μm_eV": 2.66, "onset_above_band_gap_eV": 0.37, "onset_of_direct_absorption_at_10_per_μm_eV": 2.86, "direct_absorption_at_589_nm_per_μm": 0, "efficiency_of_an_ideal_solar_cell_0.5_μm_thick_by_direct_absorption_percent": 8.9}, "structure": {"cell": {"a": 8.712, "b": 9.499, "c": 19.168, "beta": 99.34}, "sites": [["Pb", "4e", 0, 0.1495, 0.25], ["C", "8f", 0.0241, 0.3214, 0.8768], ["C", "8f", 0.0667, 0.4488, 0.9064], ["C", "8f", 0.1982, 0.2843, 0.9726], ["N", "8f", 0.1069, 0.2219, 0.9184], ["N", "8f", 0.1736, 0.4234, 0.9656], ["H", "8f", 0.0319, 0.446, 0.39], ["H", "8f", 0.0566, 0.2934, 0.6699], ["H", "8f", 0.0967, 0.1149, 0.9106], ["H", "8f", 0.2331, 0.4993, 0.9975], ["I", "8f", 0.0796, 0.1502, 0.42], ["I", "8f", 0.2436, 0.4116, 0.2452]], "relaxed_in": "r²SCAN+rVV10", "starting_structure": "a measured one from the Crystallography Open Database"}, "ground_state": {"method": "r²SCAN+rVV10", "program": "dft", "energy_above_hull_meV_per_atom": 148, "magnetic_order": "none"}, "notes_on_the_results": {"notes": ["Every transition is moved up by 0.44 eV, which makes the least direct gap 2.38 eV, as in HSE06. The band gap in HSE06 is 2.29 eV, and without phonons nothing is absorbed between the two.", "The transition across r²SCAN+rVV10's least direct gap, at the zone-boundary point k = (0, 1, 0), is weak: its Kane energy 2|p|²/m is 0.16 eV, as a mean over polarisations. That is summed over the 2 transitions within about 0.03 eV of the lowest. The first transition at that point whose mean Kane energy is 1 eV or more lies 0.31 eV higher.", "The polarisations' onsets lie close together: their spread, from where one reaches 1 per μm to where all do, is 0.06 eV.", "Up to 9 eV, the mean ε₂, smoothed by 0.1 eV, has peaks of 5.4 at 3.9 eV, 4.0 at 5.0 eV, 3.1 at 6.6 eV and 5.0 at 7.9 eV.", "The mean index rises by 0.2868 from 656 to 486 nm, for an Abbe number of 4.8, which doesn't count, since the crystal absorbs at or near those wavelengths.", "Sunlight (AM1.5G) offers 9.1 mA/cm² above the band gap of 2.29 eV, of which a film 500 nm thick on a mirror, with no reflection at its front, absorbs 4.9 by direct transitions. With only the radiative loss of a perfect absorber with that gap, a film's efficiency would be 8.9%.", "Spin–orbit coupling, which is left out, narrows the least direct gap by 0.85 eV, and may move the onsets by as much. The absorption at 589 nm could then be much stronger. A solar cell's efficiency could be far from this one.", "The remaining notes are on the crystal's structure and ground state.", "The ground state's band edges weren't searched for again with spin–orbit coupling, so its gap with that may be too wide."]}, "run_times": {"this_property": ["HSE06 single point with band energies (46 atoms, 15 k-points, bands at 5 k-points): 37 s on 32 vCPUs (AMD EPYC).", "r²SCAN+rVV10 single point with independent-particle optics (46 atoms, 24 k-points, 12-point k-mesh for the optics, 291 bands, k·p interpolation between the k-points): 36 s on 16 vCPUs (AMD EPYC).", "r²SCAN+rVV10 single point with independent-particle optics (46 atoms, 24 k-points, 1 k-point for the optics, 69 empty bands): 40 s on 16 vCPUs (Intel Xeon).", "Together these used 40 vCPU-minutes."]}}